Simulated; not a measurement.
{"formula": "C30H2F20O4Pt", "space_group": "P-1", "property": "relaxed structure and formation energy", "method": {"name": "r²SCAN+rVV10", "program": "dft", "known_error": "On molecular and organic crystals with hydrogen in our tests, none with a Hubbard U, it put 14 formation energies 0.1 eV per atom below their measured enthalpies, and made volumes 5% too small, on average. Its competing phases and elements may have used any of our builds. Put on one zero, their energies agreed within 0.13 meV per atom in nine of ten, but about one magnetic run in fifty ended in another state."}, "notes": ["The values with spin–orbit coupling rest on a further run, with no atom moved. All the others leave it out.", "The hull is built from a list of measured and predicted phases of these elements, in the same method. Most of those were relaxed by a learned potential and then loosely by DFT, which in a few left the potential's cell as it was.", "In our tests the cohesive energies of 22 transition metals missed by 0.4 eV per atom on average, and a compound carries its elements' errors in proportion.", "The cohesive energy is relative to free atoms, and not to free molecules.", "An organic compound can lie far above the hull and still keep, since its bonds change only over high barriers.", "The groups are judged by their atoms' distances, and leave out bonds to metals.", "A label such as C1 counts that element's sites, in the structure's order.", "The formation energy is relative to fcc Pt, H₂ molecules, graphite, O₂ molecules and F₂ molecules.", "Our list of phases has no other structure of this formula, so none was compared.", "With spin–orbit coupling a gap in r²SCAN+rVV10 is usually too narrow, so it needn't be nearer the real one than the gap without."], "caution": "Some of these results are doubtful; see the notes after them.", "structure": {"cell": {"a": 3.509, "b": 13.855, "c": 14.024, "alpha": 100.56, "beta": 91.32, "gamma": 94.36}, "sites": [["Pt", "1a", 0, 0, 0], ["H", "2i", 0.4413, 0.9141, 0.7164], ["C", "2i", 0.1247, 0.7227, 0.69], ["C", "2i", 0.1377, 0.6251, 0.6457], ["C", "2i", 0.2046, 0.8603, 0.836], ["C", "2i", 0.2338, 0.7564, 0.7877], ["C", "2i", 0.2711, 0.5582, 0.6984], ["C", "2i", 0.2862, 0.0362, 0.8187], ["C", "2i", 0.3077, 0.7325, 0.2647], ["C", "2i", 0.3193, 0.9357, 0.7863], ["C", "2i", 0.3386, 0.0852, 0.6544], ["C", "2i", 0.3558, 0.6865, 0.8396], ["C", "2i", 0.3771, 0.5888, 0.7959], ["C", "2i", 0.3741, 0.7571, 0.3644], ["C", "2i", 0.4053, 0.1068, 0.755], ["C", "2i", 0.4195, 0.7994, 0.2061], ["C", "2i", 0.4458, 0.1515, 0.5951], ["O", "2i", 0.0694, 0.8694, 0.9206], ["O", "2i", 0.159, 0.0767, 0.8997], ["F", "2i", 0.0149, 0.2169, 0.3636], ["F", "2i", 0.0135, 0.5947, 0.5542], ["F", "2i", 0.1287, 0.6458, 0.2256], ["F", "2i", 0.1505, 0.0006, 0.6114], ["F", "2i", 0.2635, 0.6945, 0.4211], ["F", "2i", 0.3004, 0.4657, 0.6553], ["F", "2i", 0.339, 0.7721, 0.1122], ["F", "2i", 0.3692, 0.1293, 0.5], ["F", "2i", 0.4725, 0.7119, 0.9316], ["F", "2i", 0.4933, 0.4749, 0.1537]], "relaxed_in": "r²SCAN+rVV10", "before_relaxation": {"source": "a measured one from the Crystallography Open Database", "space_group": "P-1", "cell": {"a": 3.643, "b": 14.063, "c": 14.147, "alpha": 101.08, "beta": 90.45, "gamma": 94.46}, "sites": [["Pt", "1a", 0, 0, 0], ["H", "2i", 0.4532, 0.9179, 0.7281], ["C", "2i", 0.1317, 0.724, 0.6909], ["C", "2i", 0.1424, 0.6278, 0.6465], ["C", "2i", 0.2144, 0.8619, 0.836], ["C", "2i", 0.2403, 0.7581, 0.7872], ["C", "2i", 0.2703, 0.5622, 0.6979], ["C", "2i", 0.2945, 0.0352, 0.82], ["C", "2i", 0.3132, 0.736, 0.263], ["C", "2i", 0.3347, 0.9362, 0.7877], ["C", "2i", 0.3376, 0.0853, 0.657], ["C", "2i", 0.3619, 0.6894, 0.8377], ["C", "2i", 0.3776, 0.593, 0.7935], ["C", "2i", 0.3851, 0.7595, 0.3614], ["C", "2i", 0.4092, 0.1059, 0.7566], ["C", "2i", 0.4166, 0.8022, 0.205], ["C", "2i", 0.4369, 0.1509, 0.5987], ["O", "2i", 0.0711, 0.8709, 0.9194], ["O", "2i", 0.1615, 0.0754, 0.9003], ["F", "2i", 0.0036, 0.2153, 0.3614], ["F", "2i", 0.0222, 0.5975, 0.5553], ["F", "2i", 0.137, 0.6502, 0.2242], ["F", "2i", 0.1531, 0.0012, 0.6149], ["F", "2i", 0.2823, 0.6966, 0.4176], ["F", "2i", 0.2895, 0.4695, 0.6548], ["F", "2i", 0.3356, 0.776, 0.1114], ["F", "2i", 0.3574, 0.1292, 0.5041], ["F", "2i", 0.476, 0.7154, 0.929], ["F", "2i", 0.4966, 0.4706, 0.1572]]}}, "values": {"formation_energy_eV_per_atom": -0.723, "energy_above_hull_meV_per_atom": 344, "cohesive_energy_eV_per_atom": 5.48, "band_gap_eV": 1.58, "gap_is_direct": true, "least_direct_gap_eV": 1.58, "density_g_per_cm3": 2.49, "volume_Å3_per_atom": 11.72, "magnetic_order": "none", "formation_energy_with_spin_orbit_eV_per_atom": -0.723, "band_gap_with_spin_orbit_eV": 1.43, "least_direct_gap_with_spin_orbit_eV": 1.43, "covalent_groups_of_non_metals_per_formula_unit": {"C15HF10O2": 2}, "dimensions_of_bonding": 0, "is_polar": false, "nearest_neighbours_Å": {"H–C": 1.08, "C–O": 1.28, "C–F": 1.32, "C–C": 1.38, "Pt–O": 1.98}, "neighbours": {"Pt": "4 O at 1.98 Å [PtO₄ square, angles 84 to 96°]", "H": "1 C at 1.08 Å", "C1, C2, C5, C7, C9, C10, C11, C12, C14 and C15": "1 F at 1.32 to 1.34 Å and 2 C at 1.38 to 1.40 Å", "C3 and C6": "1 O at 1.28 Å and 2 C at 1.40 to 1.49 Å", "C4 and C13": "3 C at 1.40 to 1.49 Å", "C8": "1 H at 1.08 Å and 2 C at 1.40 Å (C–C–C 126°)", "O1 and O2": "1 C at 1.28 Å and 1 Pt at 1.98 Å (C–O–Pt 122°)", "F1, F2, F3, F4, F5, F6, F7, F8, F9 and F10": "1 C at 1.32 to 1.34 Å"}, "shortest_distances_of_other_pairs_Å": {"Pt–Pt": 3.51}, "lowest_mixture_of_other_formulas": [{"formula": "C", "share_of_atoms": 0.412}, {"formula": "CF4", "space_group": "C2/c", "share_of_atoms": 0.395, "formation_energy_eV_per_atom": -2.036, "structure_is_from": "the Materials Project"}, {"formula": "CO2", "space_group": "Pa-3", "share_of_atoms": 0.105, "formation_energy_eV_per_atom": -1.384, "structure_is_from": "the Materials Project"}, {"formula": "HF", "space_group": "Cmc2_1", "share_of_atoms": 0.07, "formation_energy_eV_per_atom": -1.678, "structure_is_from": "our own calculations"}, {"formula": "Pt", "share_of_atoms": 0.018}], "energy_above_that_mixture_meV_per_atom": 344}, "measured": ["Measured at 120 K: a = 3.643 Å, b = 14.063 Å, c = 14.147 Å, α = 101.08°, β = 90.45° and γ = 94.46° (Hori et al., CrystEngComm, 2017; COD 7229366). The relaxed volume is 5.8% smaller. In the measured cell, the relaxed fractional coordinates put every atom but H within 0.10 Å of its measured place, and every H within 0.17 Å. A measured place of H is often rough, above all where it was found with X-rays, which hardly see H and put it too near the atom that it is bonded to."], "notes_on_the_results": {"notes": ["DFT reaches this structure both by itself and after a learned potential has taken the relaxation's first steps. No distortion of lower symmetry was looked for, except any that an order of spins or orbitals brings, so the crystal may be unstable against one.", "Its volume ends 6% smaller than in the measured structure from which it began. The calculation leaves out thermal and zero-point expansion.", "The strongest bonds, judged by their lengths, form separate PtH₂C₃₀O₄F₂₀ groups, and the shortest contact between those is F–F at 2.58 Å.", "No moments survive from a start with parallel spins.", "The band gap is direct, at the zone-boundary point k = (0.5, 0, 0). The valence bands are as high at the zone-boundary point k = (0.5, −0.5, 0), to within 0.01 eV. Here k is in the reciprocal axes of the conventional cell.", "Its band edges weren't searched for again with spin–orbit coupling, so its gap with that may be too wide.", "In our tests on crystals of molecules, so narrow a gap in r²SCAN+rVV10 was typically 25 to 40% narrower than HSE06's."]}, "run_times": {"relaxation_and_ground_state": ["The learned potential PET-MAD, first guess at the structure, which DFT may not use (57 atoms): 53 s on 4 vCPUs (AMD EPYC).", "r²SCAN+rVV10 single point, 3 runs (57 atoms): from 18 s (12 k-points) to 42 s (16 k-points, spin-polarised) on 16 vCPUs (Intel Xeon), summing to 93 s.", "r²SCAN+rVV10 relaxation, 4 runs (57 atoms): from 23 s (20 k-points, 2 steps) to 75 s (72 k-points, 2 steps) on 16 vCPUs (Intel Xeon), summing to 3.0 min.", "r²SCAN+rVV10 single point with band energies, 2 runs (57 atoms, 20 k-points): 25 s (bands at 29 k-points) and 79 s (bands at 105 k-points) on 16 vCPUs (Intel Xeon).", "r²SCAN+rVV10+SOC single point with band energies (57 atoms, 12 k-points, bands at 9 k-points): 26 s on 16 vCPUs (AMD EPYC).", "Together these used 1.9 vCPU-hours."]}}